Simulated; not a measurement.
{"subject": "Segregation of B as an interstitial to the coincidence interface of B20 CoSi(001) with Ti-terminated TiN(111)", "series": ["Guests as interstitials at the coincidence interface of B20 CoSi(001) with Ti-terminated TiN(111), in which the guest changes", "B as an interstitial at the interfaces of CoSi (B20), in which the other material or the faces that meet changes"], "method": "Plane-wave PAW r²SCAN, at a cutoff of 510 eV, with no spin–orbit coupling, zero-point energy or entropy. The periodic cell has 249 sites and one guest for every 1.15 nm² of the interface, 8.8 Å from its images. Its size is fixed, and its second interface, whose atoms are held, is 13.7 Å away across the CoSi. The learned potential PET-MAD proposed forms at the interface from 66 starts. r²SCAN relaxed 6 of those forms, mostly the likeliest to be lowest. The perfect crystal, in a cell of 128 sites, was searched likewise. Throughout, the perfect crystal included, the guest is an added atom. It may prefer another sort of site, which isn't compared here. A guest beside a vacancy wasn't tried, and a large one may lie lower there. Nor was it tried on the sites of the TiN or inside that, where it may lie lower. Relaxations ran to 0.015 eV/Å, looser than the program's default, on 3 k-points with a Gaussian smearing of 0.25 eV. Each energy is a single point on 22 k-points, at a smearing of 0.15 eV, with a search for lower electronic states, extrapolated to no smearing. In those the program solves a few k-points and interpolates to the rest, which isn't its default, and the search's trials take a coarser mesh. The other cells' meshes are about as dense. The other methods are such single points on r²SCAN's lowest structures, scaled to their own volume of CoSi: PBEsol (480 eV, lengths × 1.0007) and RPBE (480 eV, lengths × 1.0174). Neighbours are an element's atoms up to 1.25 times as far as its nearest. A segregation energy is a form's energy less that of the guest's lowest form in the perfect crystal, so a negative one means that the interface binds it. The perfect crystal's lowest form was also relaxed in r²SCAN in a cell of 432 sites. That changes its lowest energy by -0.20 eV in r²SCAN, and the segregation energies count from there. PBEsol and RPBE take r²SCAN's change. Whether the guest would dissolve or precipitate isn't tested.", "known_errors": "In our tests on 6 cases at interfaces, twice the area moved the lowest segregation energy by 0.04 eV on average (8% of the mean size, and at most 0.11 eV), and the change in the work of separation by 0.07 eV on average (8% of the mean size, and at most 0.18 eV). Harder searches on other potentials found a form over 0.05 eV lower, in the bulk or at the interface, in none of 20 random cases, and on the faces in 4 of 20. None of those tests had a compound wire or SiO2. An added guest in a conducting compound has many forms. ", "lab_check": "Too few measurements could be compared to pass or fail our segregation energies at interfaces. Against the only one, a loosely measured enthalpy at Al's interface with Al₂O₃, r²SCAN bound the guest too weakly, by 57% of the measured size.", "clean_interface": {"method": "r²SCAN", "surface_cells_of_wire_and_partner": [6, 15], "angle_between_their_shortest_lattice_vectors_deg": 0.0, "wire_strain_percent": 0, "partner_principal_strains_percent": [1.5, -2.4], "wire_thickness_A": 13.7, "partner_thickness_A": 9.4, "wire_atoms_in_a_full_layer": 24, "wire_atoms_added_at_the_interface": 0, "wires_outer_layers": [{"atoms": 24, "spacing_from_the_partners_first_layer_A": 2.4}], "pairs_across_the_interface": {"Co-N": {"shortest_A": 3.25}, "Co-Ti": {"shortest_A": 2.31, "within_3.43_A": {"pairs_per_nm2": 25.2, "mean_A": 2.88}}, "Si-N": {"shortest_A": 3.25}, "Si-Ti": {"shortest_A": 2.39, "within_3.25_A": {"pairs_per_nm2": 22.6, "mean_A": 2.79}}}, "work_of_separation_J_m2": 3.92, "work_of_parting_one_layer_within_the_wire_J_m2": 3.14, "doubts": ["Some of these results are doubtful; see the notes after them."], "found_by": "learned potentials' searches over translations and the number of the wire's formula units, with the lowest forms relaxed in r²SCAN. The orientation and termination were chosen, and the interface was kept sharp.", "notes_on_the_results": {"doubts": ["It has an electronic state 0.20 eV a cell below the one in which it was relaxed."]}}, "doubts": ["Some of these results are doubtful; see the notes after them."], "in_the_perfect_crystal": [{"form": "interstitial", "r²SCAN": {"nearest_site_of_the_clean_cell_A": 1.64, "guest_to_neighbours_A": {"Si": [1.95, 1.95, 1.95], "Co": [1.98, 1.98, 1.98, 2.09]}, "guest_Voronoi_volume_A3": 7.0, "largest_move_of_the_host_A": 0.31, "guest_Bader_charge_e": -1.66, "guest_Hirshfeld_moment_muB": 0.0}, "PBEsol": {"guest_Hirshfeld_moment_muB": 0.0}, "RPBE": {"guest_Hirshfeld_moment_muB": 0.0}}], "at_the_interface": [{"form": "interstitial, 0.5 Å from the plane", "such_places_per_nm2": 0.87, "r²SCAN": {"nearest_site_of_the_clean_cell_A": 1.72, "guest_to_neighbours_A": {"Si": [2.0, 2.02], "Co": [2.09, 2.31, 2.32], "Ti": [2.21, 2.23, 2.31]}, "guest_Voronoi_volume_A3": 9.0, "largest_move_of_the_host_A": 0.3, "guest_Bader_charge_e": -1.64, "guest_Hirshfeld_moment_muB": 0.0, "segregation_energy_eV": -2.7}, "PBEsol": {"guest_Hirshfeld_moment_muB": 0.0}, "RPBE": {"guest_Hirshfeld_moment_muB": 0.0}}, {"form": "interstitial, 0.3 Å from the plane", "such_places_per_nm2": 0.87, "r²SCAN": {"nearest_site_of_the_clean_cell_A": 1.58, "guest_to_neighbours_A": {"Co": [1.86, 1.92], "Si": [2.12, 2.54], "Ti": [2.12, 2.21, 2.31]}, "guest_Voronoi_volume_A3": 9.2, "largest_move_of_the_host_A": 0.28, "guest_Bader_charge_e": -1.18, "guest_Hirshfeld_moment_muB": 0.0, "segregation_energy_eV": -2.43}}, {"form": "interstitial, 0.5 Å from the plane", "such_places_per_nm2": 0.87, "r²SCAN": {"nearest_site_of_the_clean_cell_A": 1.59, "guest_to_neighbours_A": {"Si": [1.96, 1.99], "Co": [2.07, 2.25, 2.33], "Ti": [2.21, 2.28, 2.38]}, "guest_Voronoi_volume_A3": 8.9, "largest_move_of_the_host_A": 0.37, "guest_Bader_charge_e": -1.74, "guest_Hirshfeld_moment_muB": 0.0, "segregation_energy_eV": -2.42}}, {"form": "interstitial, 0.4 Å from the plane", "such_places_per_nm2": 0.87, "r²SCAN": {"nearest_site_of_the_clean_cell_A": 1.46, "guest_to_neighbours_A": {"Si": [1.95, 2.04], "Co": [2.1, 2.17, 2.42], "Ti": [2.21, 2.23, 2.48]}, "guest_Voronoi_volume_A3": 9.0, "largest_move_of_the_host_A": 0.49, "guest_Bader_charge_e": -1.71, "guest_Hirshfeld_moment_muB": 0.0, "segregation_energy_eV": -2.31}}, {"form": "interstitial, 0.4 Å from the plane", "such_places_per_nm2": 0.87, "r²SCAN": {"nearest_site_of_the_clean_cell_A": 1.24, "guest_to_neighbours_A": {"Si": [1.96, 2.1], "Co": [2.09, 2.2, 2.49], "Ti": [2.2, 2.22, 2.43]}, "guest_Voronoi_volume_A3": 9.1, "largest_move_of_the_host_A": 0.72, "guest_Bader_charge_e": -1.58, "guest_Hirshfeld_moment_muB": 0.0, "segregation_energy_eV": -2.25}}, {"form": "interstitial, 0.3 Å from the plane", "such_places_per_nm2": 0.87, "r²SCAN": {"nearest_site_of_the_clean_cell_A": 1.49, "guest_to_neighbours_A": {"Co": [1.85, 2.16], "Si": [2.02], "Ti": [2.21, 2.24, 2.28]}, "guest_Voronoi_volume_A3": 9.1, "largest_move_of_the_host_A": 0.37, "guest_Bader_charge_e": -1.09, "guest_Hirshfeld_moment_muB": 0.0, "segregation_energy_eV": -2.1}}], "lowest_form": {"segregation_energy_eV": {"r²SCAN": -2.7, "PBEsol": -2.64, "RPBE": -2.45}, "agreement": "The methods agree on the sign. In r²SCAN, PBEsol and RPBE the interface binds the guest. They span 0.25 eV, or 9% of the largest."}, "cohesion": {"method": "The cell is parted between its two materials by 13 Å of vacuum, with a dipole correction, and relaxed. The change in the work of separation is the guest's energy on the faces less that in its lowest form at the interface (Rice and Wang's measure), so a positive one strengthens it and a negative one embrittles it. This is ideal brittle parting, with no plasticity, and it matters only as far as the guest gathers there. r²SCAN relaxed 6 of the potential's forms on the faces. The two materials stay joined at the cell's second interface.", "lab_check": "This sort missed its lab check, of the sign of a guest's effect on adhesion. With the guest in the lowest form that counted on either face, r²SCAN (in some cases r²SCAN+rVV10) had the right sign in 12 of 13 cases where it lowers a measured adhesion, and in 6 of 11 where it raises one (3 of 11 before we found values on oxides' faces unsound, and stopped counting them). With the guest kept on the wire's face those were 9 of 13 and 9 of 11. Most of the measurements are loose, and a bare face can be far more reactive than a real one.", "doubts": ["Some of these results are doubtful; see the notes after them."], "with_the_guest_on_the_face_of_the_wire": {"form": "added, 1.0 Å beneath the outermost plane of the face of CoSi, on a site of Si, whose atom it has pushed out", "r²SCAN": {"site_without_the_guest": {"neighbours": "6 Co at a mean 2.38 Å and 5 Si at a mean 2.76 Å"}, "guest_off_that_site_A": 0.53, "guest_to_neighbours_A": {"Co": [2.03, 2.12, 2.2, 2.28, 2.33], "Si": [2.09, 2.41, 2.43]}, "guest_Voronoi_volume_A3": 9.3, "largest_move_of_the_host_but_for_the_pushed_atom_A": 0.19, "guest_Bader_charge_e": -0.49, "guest_Hirshfeld_moment_muB": 0.01, "change_in_work_function_eV": 0.06, "segregation_energy_eV": -1.88}, "PBEsol": {"guest_Hirshfeld_moment_muB": 0.0}, "RPBE": {"guest_Hirshfeld_moment_muB": 0.0}, "change_in_work_of_separation_eV_per_guest": {"r²SCAN": 0.81, "PBEsol": 0.72, "RPBE": 0.76}, "at_this_coverage": {"r²SCAN": {"J_m2": 0.11, "percent_of_the_clean_work": 2.9}}, "agreement": "The methods agree on the sign. In r²SCAN, PBEsol and RPBE it raises the work of this parting, which isn't the easiest. They span 0.09 eV, or 11% of the largest."}, "with_the_guest_on_the_face_of_the_other_material": {"form": "added, 1.4 Å beyond the outermost plane of the face of TiN", "r²SCAN": {"guest_to_neighbours_A": {"Ti": [2.14, 2.14, 2.14]}, "largest_move_of_the_host_A": 0.06, "guest_Bader_charge_e": -1.34, "guest_Hirshfeld_moment_muB": 0.13, "change_in_work_function_eV": 0.13, "segregation_energy_eV": -2.05}, "PBEsol": {"guest_Hirshfeld_moment_muB": 0.04}, "RPBE": {"guest_Hirshfeld_moment_muB": 0.06}, "change_in_work_of_separation_eV_per_guest": {"r²SCAN": 0.64, "PBEsol": 0.83, "RPBE": 0.68}, "at_this_coverage": {"r²SCAN": {"J_m2": 0.09, "percent_of_the_clean_work": 2.3}}, "agreement": "The methods agree on the sign. In r²SCAN, PBEsol and RPBE it raises the work of separation of the interface. They span 0.19 eV, or 23% of the largest."}, "notes_on_the_results": {"doubts": ["In r²SCAN, PBEsol and RPBE, on the faces, the cell without the guest is magnetic, and the guest can change its moments.", "The clean CoSi parts more easily within itself, so this isn't where the joint would break, and its own atoms may also gain by staying on the other face."]}}, "structure": {"about": "The lowest form at the interface, relaxed in r²SCAN, in Å, from the guest outwards. The interface is normal to z.", "cell": [[8.764, 0.0, 0.0], [-4.382, 13.147, 0.0], [-0.73, 0.115, 23.059]], "atoms": "B 0.00 0.00 0.00; Si 1.30 -1.23 -0.91; Si -0.01 1.28 -1.56; Co -0.87 -1.06 -1.58; Ti 0.05 1.71 1.41; Ti -1.44 -0.96 1.41; Co 2.04 0.92 -0.59; Ti 1.48 -0.90 1.53; Co -2.02 1.00 -0.56; N -1.43 0.81 2.64; N 1.49 0.85 2.64; Co 1.30 -0.16 -2.87; N 0.04 -1.86 2.55; Si -3.00 -1.12 -0.70; Si 1.33 3.19 -0.53; Si -0.04 -3.23 -1.44; Co -0.91 3.31 -1.37; Ti -2.90 1.72 1.55; Ti 2.95 1.76 1.46; Si -0.88 -0.18 -3.66; Ti 0.02 -0.09 3.83; Co -2.06 -3.22 -0.62; Co 2.09 -3.22 -0.64; Ti 0.05 -3.66 1.36; Co 3.53 -1.12 -1.44; Si 2.18 1.99 -2.75; Si -2.26 2.01 -2.73; Co -3.13 -0.10 -2.74; Co 0.00 2.09 -3.66; N -2.91 -1.83 2.61; Si -2.26 -2.38 -2.82; Si 2.22 -2.40 -2.87; N 2.97 -1.87 2.58; N 0.03 3.43 2.69; Co 0.02 -2.33 -3.69; Si -3.03 3.28 -0.54; Si -4.39 1.06 -0.98; Ti 4.40 -0.91 1.43; Ti -1.42 4.27 1.50; Ti -2.89 -0.10 3.81; Ti 2.96 -0.09 3.82; Ti -1.41 2.55 3.88; Ti -1.40 -2.72 3.78; Ti 1.50 2.54 3.88; Ti 1.49 4.36 1.65; Ti -2.92 -3.62 1.52; Ti 1.49 -2.74 3.80; Ti 2.98 -3.64 1.49; Si 3.54 -0.18 -3.59; Co 1.26 4.24 -2.62; N -4.36 0.81 2.63; N -2.88 3.45 2.70; N 2.96 3.46 2.66; Si 1.32 -1.02 -5.02; N -1.42 -0.97 5.06; N -1.41 -4.48 2.60; N 0.04 1.66 5.10; N 1.50 -0.97 5.06; N 1.51 -4.48 2.64; Co 1.31 -4.54 -2.75; Co -2.21 1.15 -4.90; Si 1.20 -5.34 -0.61; Co 2.19 1.15 -4.93; Si 4.38 -3.23 -0.90; Si -0.04 5.47 -0.95; Si -0.87 4.23 -3.49; Co -0.94 -5.46 -1.44; Si -0.89 -4.58 -3.57; Co -3.12 4.25 -2.64; Co 2.20 5.45 -0.46; Si -0.06 1.19 -5.78; Si -3.07 -1.00 -4.98; Co -0.94 -1.06 -5.86; Co -2.28 5.58 -0.46; Co -4.38 2.06 -3.61; N -2.88 1.67 5.11; Si 1.33 3.40 -4.91; N 2.96 1.66 5.11; Co 4.40 -2.33 -3.68; N 0.05 -3.60 5.07; Ti -4.33 4.31 1.45; Co -2.20 -3.26 -4.92; Co -5.27 3.20 -1.31; Co 2.19 -3.27 -4.96; Ti -4.35 2.55 3.86; Ti 4.41 -2.71 3.85; Ti 0.03 5.19 3.92; Ti -1.42 0.79 6.34; Ti -1.42 -6.23 1.45; Ti 1.50 0.77 6.35; Co 3.47 -5.46 -1.26; Ti 0.07 -1.86 6.32; Ti 0.04 -5.34 3.86; Si -0.07 -3.20 -5.80; Ti 1.54 -6.30 1.62; Si -3.07 3.39 -4.90; Co -0.94 3.34 -5.77; N -1.40 6.01 2.71; Si 3.52 -4.57 -3.51; N 4.42 -0.96 5.07; N 1.51 6.09 2.70; N -1.42 4.28 5.14; N -2.86 -3.59 5.07; N 4.42 -4.52 2.65; N 1.52 4.29 5.14; Co 3.46 -1.06 -5.85; N 2.96 -3.60 5.08; Ti -2.89 5.15 3.89; Ti -2.88 -1.86 6.28; Si -4.43 5.55 -1.13; Ti 2.96 -1.83 6.32; Si 2.11 6.37 -2.68; Co 1.25 -0.14 -7.13; Ti 0.05 3.40 6.39; Ti 2.98 -5.36 3.87; Si -2.21 6.39 -2.68; Si -4.44 1.19 -5.76; Co 0.00 6.45 -3.56; Si 1.31 -5.40 -4.94; N 0.05 -0.14 7.53; Si -5.26 4.20 -3.46; Co 2.18 5.52 -4.83; Co 5.62 -4.48 -2.65; Co -2.20 5.52 -4.84; Si 2.12 2.01 -7.13; Ti -4.33 0.78 6.34; Si -2.26 2.00 -7.12; Co -3.13 -0.14 -7.12; Ti -2.89 3.42 6.41; Ti 4.43 -6.30 1.44; Ti 2.98 3.42 6.41; Si 2.12 -2.37 -7.18; Ti -1.41 -4.47 6.34; Si 5.76 -5.37 -0.52; Si -2.26 -2.38 -7.18; N -4.34 6.05 2.65; Si 4.32 -3.20 -5.79; Ti 1.50 -4.49 6.34; Si -0.06 5.58 -5.70; N -4.34 4.28 5.15; Co -0.94 -5.43 -5.80; Si -0.89 -0.19 -8.00; N -2.88 -0.10 7.52; N 2.97 -0.14 7.50; N -1.42 2.47 7.58; N -1.40 -2.77 7.50; N 1.50 2.51 7.60; N 1.50 -2.73 7.55; N -1.40 -6.23 5.12; N 1.50 -6.24 5.13; Co -0.02 2.05 -7.98; Co 1.25 4.25 -7.04; Co -0.03 -2.32 -8.05; Co 1.24 -4.52 -7.09; Co -5.32 3.34 -5.77; Co -4.37 6.44 -3.57; Co 3.46 -5.43 -5.80; Ti -5.77 5.18 3.88; Si 3.49 -0.19 -7.99; Ti -1.42 -1.04 8.57; Co -3.14 4.25 -7.03; Ti 5.89 -5.35 3.85; Ti 1.51 6.02 6.35; Ti 0.02 1.56 8.75; Ti -1.41 6.05 6.39; Ti 1.52 -1.01 8.73; Ti 4.45 -4.48 6.32; Si -0.88 4.21 -7.88; N -4.32 2.52 7.59; N 4.46 -2.69 7.48; Si -4.46 5.57 -5.70; N 4.43 -6.22 5.12; N 0.09 5.21 7.59; Si -0.91 -4.56 -7.97; Si 5.68 -5.39 -4.92; Ti 2.97 1.59 8.66; N 0.06 -5.35 7.60; Co -4.41 2.04 -7.97; Ti -2.87 1.60 8.82; Co 4.37 -2.33 -8.05; Ti 0.05 -3.61 8.76; Si 1.29 -1.01 -9.42; Co 2.16 1.13 -9.28; Co -2.21 1.13 -9.27; N -2.86 5.17 7.65; Ti -1.35 4.25 8.62; N 2.98 -5.35 7.56; Ti 3.01 -3.54 8.58; Si 2.11 6.40 -7.10; Si 3.49 -4.55 -7.95; Si -2.27 6.40 -7.08; Ti -4.32 6.03 6.43; Ti 4.43 -0.95 8.72; Ti -2.87 -3.51 8.74; Ti 1.49 4.24 8.77; Si -3.09 -1.02 -9.41; Si 1.28 3.38 -9.32; Co 2.18 -3.25 -9.30; Co -2.22 -3.26 -9.32; Co 5.64 -4.52 -7.09; Si -0.06 1.21 -10.15; Co -0.01 6.46 -7.95; Si -3.10 3.37 -9.22; Co -0.97 -1.04 -10.28; Si -5.29 4.20 -7.90; Co -0.95 3.35 -10.07; Si -0.12 -3.18 -10.19; Ti -4.33 4.29 8.86; Ti -1.44 -6.20 8.67; Si 1.27 -5.38 -9.31; Si -1.63 0.17 10.72; Co 3.43 -1.05 -10.24; N -5.79 5.14 7.62; Co -0.76 -2.15 10.64; Ti 1.54 -6.21 8.83; Co -2.21 5.53 -9.18; N 5.90 -5.31 7.54; Co 2.15 5.52 -9.21; Co -0.80 2.40 10.77; Si 2.76 0.04 10.74; Si -4.46 1.19 -10.14; Co -4.42 6.46 -7.94; Co 3.40 3.31 -10.11; Co 3.52 -2.26 10.65; Si -0.05 5.57 -10.06; Co 0.53 0.06 11.51; Si 4.33 -3.20 -10.21; Ti 4.45 -6.18 8.70; Si 1.41 2.21 11.31; Si 1.37 -2.25 11.32; Co -1.00 -5.47 -10.23; Si -3.01 -2.13 11.11; Si -1.59 -4.47 10.71; Si -1.85 4.42 10.95; Si 2.60 -4.52 10.79; Co 3.46 -5.43 -10.14; Si -2.99 2.20 11.53; Co -5.10 2.31 10.78; Co -3.87 0.06 11.53; Si 5.67 -5.39 -9.39; Co 1.25 4.31 -11.46; Si -4.50 5.58 -10.03; Co 1.21 -4.50 -11.42; Co -3.19 4.28 -11.25; Co -0.91 6.48 10.80; Si 1.39 6.54 11.10; Co 4.88 -4.38 11.41; Si -5.98 4.43 10.92; Si -2.28 6.39 -11.43; Co -5.04 6.52 10.81"}, "notes_on_the_results": {"doubts": ["r²SCAN gives CoSi moments here that are probably that functional's error, and which have moved its values at such interfaces by up to about 30%. So the other methods are the better guide.", "In r²SCAN, at the interface, the cell without the guest is magnetic, which may be an artefact."]}, "run_times": ["relaxations with the learned potential PET-MAD, which propose the guest's sites, 4 runs (128 to 249 atoms): 216 to 1,013 s each on 16 vCPUs (AMD EPYC, Intel Xeon).", "r²SCAN relaxation, 4 runs (128 to 129 atoms): 77 to 394 s each on 8 vCPUs (AMD EPYC).", "r²SCAN single point, with a search for lower electronic states, in the DFT code, 11 runs (128 to 250 atoms): 32 to 314 s each on one H200.", "r²SCAN single point, with a search for lower electronic states, in the DFT code (129 atoms): 543 s on 16 vCPUs (Intel Xeon).", "PBEsol stresses of the perfect crystal, for its lattice, in the DFT code (8 atoms): 11 s on 16 vCPUs (AMD EPYC).", "PBEsol single point, with a search for lower electronic states, in the DFT code (129 atoms): 270 s on 16 vCPUs (AMD EPYC).", "PBEsol single point, with a search for lower electronic states, in the DFT code, 5 runs (128 to 250 atoms): 21 to 82 s each on one H200.", "RPBE stresses of the perfect crystal, for its lattice, in the DFT code (8 atoms): 11 s on 16 vCPUs (AMD EPYC).", "RPBE single point, with a search for lower electronic states, in the DFT code (129 atoms): 429 s on 16 vCPUs (AMD EPYC).", "RPBE single point, with a search for lower electronic states, in the DFT code (128 atoms): 24 s on one H100.", "r²SCAN relaxation, 8 runs (249 to 250 atoms): 16 to 80 s each on one H200.", "r²SCAN relaxation, 9 runs (249 to 250 atoms): 331 to 523 s each on 16 vCPUs (AMD EPYC).", "r²SCAN single point, with a search for lower electronic states, in the DFT code, in which at least one calculation stopped for want of memory, 6 runs (250 atoms): 1,319 to 4,852 s each on 32 vCPUs (AMD EPYC).", "RPBE single point, with a search for lower electronic states, in the DFT code, 4 runs (249 to 250 atoms): 40 to 97 s each on one H200.", "r²SCAN relaxation, 3 runs (250 to 433 atoms): 20 to 90 s each on one H100.", "r²SCAN single point, with a search for lower electronic states, in the DFT code, 4 runs (129 to 433 atoms): 39 to 398 s each on one H100.", "PBEsol single point, with a search for lower electronic states, in the DFT code (250 atoms): 91 s on one H100.", "RPBE single point, with a search for lower electronic states, in the DFT code (250 atoms): 4,035 s on 60 vCPUs (Intel Xeon)."]}